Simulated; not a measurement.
{"formula": "K3Na2ReO6", "space_group": "C2/m", "property": "orbital make-up of the electronic states", "method": {"name": "r²SCAN, with Löwdin's projections of the states", "program": "our DFT code", "known_error": "In our tests on 61 crystals, our DFT code and VASP agreed within 0.05 eV on a centre and 1 point on a share nine times in ten, but another choice of orbitals often changes a share by 10 to 60% of itself, and typically moves a centre by 0.1 eV, or by 0.3 for an early metal's d and 0.7 for a metal's p."}, "notes": ["Our DFT code projects the states on free atoms' orbitals, made orthogonal by Löwdin's method, and our own script averages over energy, so counts and shares are approximate.", "A shell's centre is the mean energy of the middle 80% of its filled states, over all its element's atoms, and its marks are the means around their 10% and 90% points. Its count includes its share of the bonds, so a formally empty shell has one too.", "What a shell has below the lowest energy that is counted, as in the 2s bands of N, O and F, is left out, so its count can be short.", "Energies are from the valence-band top, and states are counted down to −12 eV, or −17 for K 3p. A shell may have gaps between its marks, so its centre is a mean and needn't be a level. Weight in a distant band can pull a mark far out, and the centre too.", "The shares of the highest filled and the lowest empty state are means over any states that are degenerate with them. Those within 0.3 eV can differ, since a flatter band nearby can outweigh that state.", "The rest of the states lies in shells that aren't named, such as most elements' outer s, or in no orbital, as between the atoms. Most metals' empty p shells aren't projected on, so their neighbours' counts and shares take in part of that weight.", "These states are calculated without spin–orbit coupling, which would split Re 5d.", "The remaining notes are on the crystal's structure and ground state.", "The gap in r²SCAN is typically 20 to 30% too narrow, by our tests."], "values": {"filled_shells": {"K 3p": {"electrons_per_atom": 5.9, "centre_eV": -12.33, "lower_mark_eV": -12.9, "upper_mark_eV": -12.0}, "Re 5d": {"electrons_per_atom": 3.8, "centre_eV": -4.32, "lower_mark_eV": -4.6, "upper_mark_eV": -4.1}, "O 2p": {"electrons_per_atom": 5.0, "centre_eV": -1.63, "lower_mark_eV": -4.4, "upper_mark_eV": -0.2}}, "shares_within_0.3_eV_of_the_valence_band_top_percent": {"O 2p": 98, "the rest": 2}, "shares_within_0.3_eV_of_the_conduction_band_bottom_percent": {"Re 5d": 53, "O 2p": 36, "the rest": 12}, "shares_of_the_highest_filled_state_percent": {"O 2p": 98, "the rest": 2}, "shares_of_the_lowest_empty_state_percent": {"Re 5d": 53, "O 2p": 30, "the rest": 16}}, "structure": {"cell": {"a": 5.822, "b": 10.031, "c": 6.163, "beta": 108.08}, "sites": [["K", "2a", 0, 0, 0], ["K", "4g", 0, 0.3228, 0], ["Na", "4h", 0, 0.1658, 0.5], ["Re", "2d", 0, 0.5, 0.5], ["O", "4i", 0.2977, 0, 0.6888], ["O", "8j", 0.196, 0.3658, 0.6838]], "relaxed_in": "r²SCAN", "starting_structure": "a calculated one from the Open Quantum Materials Database"}, "ground_state": {"method": "r²SCAN", "program": "our DFT code", "energy_above_hull_meV_per_atom": 9, "magnetic_order": "none"}, "notes_on_the_results": {"notes": ["The highest energy at which K 3p holds most of the states is −11.98 eV, and the next band begins 7.30 eV above that."]}, "run_times": {"this_property": ["Our DFT code, r²SCAN single point with density of states (12 atoms, 5×5×5 k-mesh, 1,440-point k-mesh for the density of states): 13 s on 16 vCPUs (AMD EPYC)."]}}